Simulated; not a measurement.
{"material": "amorphous C₅₅H₄₅ at 2.090 g/cm³", "family": "covalent amorphous films", "design": {"base": "C", "second": "H", "second_percent": 45, "third": null, "third_percent": 0, "fourth": null, "fourth_percent": 0, "packing": 88}, "nominal_atomic_percent": {"C": 55.0, "H": 45.0}, "method": "One cell of this glass, which learned potentials quenched from the melt and DFT then relaxed. One cell's values scatter about the glass's. Springs hindered gas molecules from forming while it was hot, and where there is Si they also hinder any O from bonding to C or H. The density is an input. So fast a quench leaves far more dangling bonds than a real film has, and the composition may really crystallise or unmix. VASP then calculated the cells in r²SCAN+rVV10 at one k-point, without spin. A cell counts as relaxed if no force is over 0.15 eV/Å. A learned potential proposes how the ions follow a strain or a field, and directions in which it slides are pinned. That can leave one cell's modulus a fifth too high. The moduli are Voigt's averages, an upper bound. Neighbours are counted within 0.4 Å of the sum of their covalent radii but not across four-membered rings, and their means are over the atoms other than hydrogen. The mean bond length averages each kind of bond's median, and leaves out bonds to hydrogen. The formation energy is from the elements' crystals and molecules, whose runs had their own cutoff and k-meshes, with no correction. The electrons' responses are plain r²SCAN's. The spectrum is of independent electrons on a finer mesh, with the empty bands raised by HSE06's shift. The index is at 633 nm, from ε∞ in a finite field, with that spectrum's dispersion. A defect's absorption can pull a cell's index below √ε∞.", "check_against_measurements": {"summary": "Against measurements on deposited films, at their measured densities, this method's mean error, and its root-mean-square error in a change, were: Young's modulus 15% high and 31% (9 cases, and 4 with no value); index 31% high and 76% (10 cases, and 7 with no value); dielectric constant κ 4% low and 23% (13 cases, and 1 with no value). Over amorphous materials of all sorts, they were 1% high and 2% for 50 bond lengths, and 1% high and 13% for 53 coordination numbers. The index did no better than predicting no change. No formation energy or thermal conductivity was compared.", "properties": {"Young's modulus": {"bar": "missed, with an error in a change of 31%, against a bar of 22% and 143% for predicting no change", "least_change_taken_as_resolved": "37%"}, "dielectric constant κ": {"bar": "missed, with an error in a change of 23%, against a bar of 15% and 40% for predicting no change", "least_change_taken_as_resolved": "27%"}, "mean bond length": {"bar": "missed, with an error in a change of 2.7% among films, against a bar of 2% and 22% for predicting no change", "least_change_taken_as_resolved": "4%"}, "mean coordination number": {"bar": "missed, with an error in a change of 13% (15% among films), against a bar of 10% and 69% for predicting no change", "least_change_taken_as_resolved": "17%"}}, "failed": {"refractive index": "an error in a change of 76%, against a bar of 3.5% and 18% for predicting no change"}}, "atoms_in_the_cell": {"C": 80, "H": 66}, "density_g_per_cm3": 2.09, "youngs_modulus_gpa": 188.622, "mean_coordination": 3.525, "mean_bond_length_angstrom": 1.484, "formation_energy_ev_per_atom": 0.177, "pressure_gpa": 19.018, "bulk_modulus_gpa": 164.627, "shear_modulus_gpa": 72.046, "hse06_gap_between_levels_at_gamma_ev": 1.598, "failures": ["It gave no response to a field. Its ε∞ was very uneven or far too large, as a level in the gap can make it, and is left out."], "structure_from_the_learned_potential": {"cubic_cell_side_angstrom": 9.346, "positions_angstrom": {"C": [[6.711, 2.867, 5.596], [4.806, 6.049, 4.595], [2.03, 2.956, 2.679], [1.836, 0.234, 3.595], [2.781, 2.174, 5.936], [9.317, 3.26, 0.528], [8.056, 9.245, 9.293], [6.734, 2.795, 7.142], [8.748, 3.556, 8.501], [8.328, 5.872, 0.652], [1.52, 6.184, 8.063], [4.524, 2.813, 2.874], [5.628, 1.855, 7.637], [1.93, 1.462, 8.639], [4.259, 2.514, 0.447], [3.517, 1.391, 1.209], [5.513, 4.736, 4.419], [0.813, 0.089, 2.663], [0.287, 5.692, 0.657], [4.568, 3.52, 1.524], [6.673, 4.237, 4.987], [3.441, 5.692, 4.785], [5.178, 5.811, 1.132], [4.558, 0.323, 1.135], [8.029, 4.879, 5.062], [1.597, 2.741, 5.195], [5.647, 1.938, 3.133], [5.709, 0.68, 0.507], [6.602, 9.281, 3.999], [8.98, 1.433, 7.255], [0.02, 6.814, 4.826], [4.12, 5.988, 0.088], [4.432, 3.856, 3.957], [5.484, 0.8, 3.844], [0.211, 8.285, 4.735], [4.032, 8.345, 4.694], [3.584, 7.474, 0.251], [4.568, 5.504, 8.109], [6.949, 0.012, 0.748], [3.533, 8.199, 8.236], [2.751, 7.92, 5.045], [2.174, 7.045, 2.228], [0.663, 0.782, 8.239], [7.941, 0.437, 3.622], [8.49, 6.487, 7.043], [1.968, 3.654, 4.052], [9.008, 8.742, 3.383], [5.684, 5.952, 7.54], [0.793, 4.387, 1.025], [1.841, 4.158, 1.818], [2.47, 6.587, 5.205], [4.434, 8.243, 1.305], [9.038, 6.304, 3.505], [1.118, 6.203, 5.651], [5.69, 4.444, 1.288], [0.036, 0.309, 0.202], [5.106, 7.413, 4.522], [6.296, 7.142, 7.955], [2.281, 7.158, 0.916], [3.798, 4.494, 7.396], [7.021, 7.201, 2.932], [7.538, 7.478, 7.641], [0.664, 6.749, 7.004], [0.897, 0.48, 1.302], [6.326, 7.945, 3.987], [2.228, 0.838, 0.63], [8.145, 6.303, 5.593], [3.076, 0.863, 3.503], [4.177, 0.288, 4.112], [5.531, 1.963, 9.158], [3.23, 4.368, 4.3], [7.886, 8.837, 7.886], [8.502, 7.464, 2.732], [3.254, 2.017, 2.621], [1.151, 6.734, 0.067], [8.123, 0.316, 6.875], [8.555, 5.059, 3.64], [8.028, 2.415, 7.894], [1.602, 8.849, 4.865], [8.307, 2.786, 1.523]], "H": [[2.859, 2.681, 6.869], [7.655, 1.841, 8.729], [5.841, 2.311, 5.303], [1.018, 3.33, 5.904], [7.603, 0.188, 5.944], [3.943, 7.608, 7.428], [3.165, 4.947, 6.649], [0.53, 7.616, 9.246], [8.346, 1.119, 4.375], [2.471, 9.166, 0.369], [4.784, 6.126, 2.095], [6.265, 4.195, 0.405], [6.067, 5.456, 6.663], [6.472, 3.776, 7.531], [6.327, 2.621, 0.114], [8.638, 4.213, 5.678], [8.775, 2.65, 2.49], [7.89, 6.773, 0.272], [0.921, 1.988, 4.792], [8.035, 4.363, 8.592], [5.724, 7.881, 8.483], [6.008, 6.437, 0.866], [0.152, 1.867, 6.42], [7.086, 9.236, 1.799], [0.192, 3.914, 7.841], [2.756, 1.221, 7.996], [4.681, 2.094, 7.179], [7.261, 6.868, 5.327], [1.278, 6.63, 2.661], [4.195, 7.943, 2.308], [2.528, 8.457, 7.932], [4.103, 9.121, 8.257], [3.132, 3.951, 8.044], [8.98, 8.739, 5.525], [3.703, 2.345, 5.402], [7.858, 1.059, 2.755], [1.567, 0.221, 5.68], [3.276, 5.357, 0.343], [8.311, 5.549, 7.543], [7.89, 1.842, 1.215], [6.516, 7.532, 2.045], [1.034, 5.124, 5.699], [2.345, 5.036, 2.187], [5.849, 0.831, 7.338], [2.947, 7.257, 2.928], [0.825, 7.824, 6.992], [7.483, 3.451, 1.65], [4.453, 3.845, 6.837], [5.445, 7.935, 1.125], [1.447, 5.103, 8.07], [2.752, 1.12, 6.153], [8.21, 4.43, 2.859], [1.857, 2.542, 8.67], [6.337, 4.454, 2.159], [6.625, 2.299, 2.887], [1.155, 2.334, 2.597], [6.823, 6.146, 3.003], [3.627, 2.977, 9.068], [2.53, 6.407, 7.778], [8.733, 7.523, 1.692], [7.584, 2.348, 5.209], [0.97, 9.235, 7.688], [0.644, 2.436, 0.471], [1.148, 4.36, 3.945], [3.698, 4.149, 1.562], [7.666, 5.151, 1.065]]}}, "structure_relaxed_by_dft": {"cubic_cell_side_angstrom": 9.346, "positions_angstrom": {"C": [[6.681, 2.864, 5.601], [4.815, 6.063, 4.566], [2.042, 2.95, 2.689], [1.844, 0.242, 3.625], [2.825, 2.155, 5.936], [9.317, 3.266, 0.538], [8.064, 9.203, 9.305], [6.725, 2.822, 7.148], [8.747, 3.566, 8.513], [8.322, 5.869, 0.649], [1.527, 6.154, 8.063], [4.544, 2.817, 2.884], [5.628, 1.86, 7.633], [1.915, 1.484, 8.635], [4.263, 2.537, 0.449], [3.515, 1.41, 1.204], [5.522, 4.743, 4.389], [0.846, 0.074, 2.697], [0.285, 5.696, 0.658], [4.588, 3.537, 1.533], [6.669, 4.231, 4.975], [3.451, 5.699, 4.795], [5.185, 5.825, 1.097], [4.546, 0.324, 1.106], [8.027, 4.853, 5.066], [1.625, 2.737, 5.227], [5.684, 1.966, 3.192], [5.677, 0.673, 0.479], [6.63, 9.284, 4.006], [8.939, 1.426, 7.277], [0.023, 6.788, 4.826], [4.097, 5.984, 0.078], [4.428, 3.861, 3.953], [5.511, 0.813, 3.87], [0.216, 8.267, 4.752], [4.044, 8.344, 4.705], [3.571, 7.477, 0.237], [4.524, 5.488, 8.094], [6.967, 0.055, 0.736], [3.507, 8.202, 8.217], [2.77, 7.931, 5.089], [2.165, 7.052, 2.223], [0.639, 0.801, 8.252], [7.979, 0.442, 3.64], [8.48, 6.449, 7.05], [1.968, 3.648, 4.058], [9.031, 8.73, 3.396], [5.635, 5.936, 7.509], [0.8, 4.391, 1.031], [1.847, 4.156, 1.823], [2.489, 6.589, 5.24], [4.422, 8.237, 1.287], [9.019, 6.284, 3.496], [1.126, 6.179, 5.646], [5.705, 4.463, 1.276], [0.049, 0.299, 0.243], [5.111, 7.425, 4.493], [6.261, 7.119, 7.923], [2.272, 7.163, 0.911], [3.768, 4.455, 7.396], [7.035, 7.233, 2.864], [7.517, 7.433, 7.644], [0.662, 6.708, 7.004], [0.909, 0.472, 1.308], [6.341, 7.955, 3.948], [2.231, 0.862, 0.62], [8.148, 6.286, 5.59], [3.102, 0.865, 3.515], [4.193, 0.297, 4.112], [5.526, 1.981, 9.155], [3.231, 4.374, 4.299], [7.886, 8.787, 7.906], [8.523, 7.468, 2.712], [3.278, 2.017, 2.618], [1.147, 6.728, 0.055], [8.095, 0.284, 6.907], [8.509, 5.051, 3.628], [8.018, 2.433, 7.902], [1.605, 8.858, 4.909], [8.313, 2.78, 1.536]], "H": [[2.896, 2.622, 6.892], [7.641, 1.875, 8.746], [5.78, 2.339, 5.34], [1.071, 3.335, 5.956], [7.61, 0.137, 5.955], [3.929, 7.604, 7.417], [3.164, 4.882, 6.607], [0.536, 7.611, 9.206], [8.375, 1.089, 4.434], [2.498, 9.203, 0.336], [4.814, 6.162, 2.064], [6.27, 4.196, 0.388], [5.995, 5.457, 6.615], [6.454, 3.805, 7.534], [6.332, 2.631, 0.107], [8.634, 4.18, 5.683], [8.78, 2.694, 2.513], [7.876, 6.789, 0.326], [0.931, 1.985, 4.848], [8.042, 4.379, 8.623], [5.683, 7.874, 8.431], [6.011, 6.447, 0.787], [0.107, 1.83, 6.416], [7.156, 0.099, 1.791], [0.192, 3.928, 7.849], [2.724, 1.212, 7.978], [4.674, 2.069, 7.168], [7.254, 6.839, 5.322], [1.278, 6.608, 2.652], [4.166, 7.937, 2.285], [2.496, 8.438, 7.907], [4.07, 9.133, 8.238], [3.066, 3.943, 8.037], [8.97, 8.701, 5.54], [3.74, 2.381, 5.406], [7.929, 1.107, 2.8], [1.548, 0.211, 5.744], [3.261, 5.344, 0.356], [8.293, 5.513, 7.549], [7.938, 1.812, 1.243], [6.575, 7.651, 1.982], [1.058, 5.097, 5.68], [2.372, 5.026, 2.188], [5.872, 0.839, 7.335], [2.915, 7.317, 2.934], [0.811, 7.789, 6.992], [7.46, 3.416, 1.629], [4.445, 3.773, 6.903], [5.43, 7.922, 1.114], [1.472, 5.071, 8.088], [2.822, 1.089, 6.101], [8.084, 4.469, 2.844], [1.862, 2.57, 8.642], [6.364, 4.486, 2.141], [6.664, 2.372, 3.024], [1.172, 2.315, 2.596], [6.808, 6.182, 2.871], [3.627, 3.012, 9.077], [2.536, 6.389, 7.773], [8.784, 7.554, 1.679], [7.525, 2.294, 5.213], [0.944, 9.245, 7.716], [0.653, 2.452, 0.47], [1.139, 4.347, 3.954], [3.719, 4.167, 1.589], [7.659, 5.124, 1.016]]}}, "run_times": ["melt and quenches on learned NEPs in LAMMPS, and an anneal on PET-MAD-S 1.6, 6 runs (146 to 147 atoms): 6,718 to 10,840 s each on 4 vCPUs (AMD EPYC, Intel Xeon).", "r²SCAN+rVV10 relaxation in VASP, 6 runs (146 to 147 atoms): 303 to 1,554 s each on 16 vCPUs (AMD EPYC, Intel Xeon).", "r²SCAN response to a field in VASP, with no result: 2,896 s on 16 vCPUs (AMD EPYC).", "r²SCAN+rVV10 elastic constants in VASP, 6 runs (146 to 147 atoms): 657 to 974 s each on 16 vCPUs (AMD EPYC).", "HSE06 levels in VASP, 4 runs (146 to 147 atoms): 58 to 349 s each on 16 vCPUs (AMD EPYC, Intel Xeon).", "r²SCAN optical spectrum in VASP, 4 runs (146 to 147 atoms): 245 to 394 s each on 16 vCPUs (AMD EPYC, Intel Xeon).", "r²SCAN response to a field in VASP, 3 runs (146 to 147 atoms): 800 to 2,838 s each on 16 vCPUs (AMD EPYC).", "a step, with no result: 2,430 s on 16 vCPUs (Intel Xeon).", "r²SCAN+rVV10 force constants in VASP, 3 runs (146 to 147 atoms): 452 to 676 s each on 16 vCPUs (AMD EPYC)."]}